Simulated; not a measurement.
{"formula": "Tl4PbTe3", "space_group": "I4/mcm", "property": "the gap and the moments in a hybrid functional", "method": {"name": "a hybrid functional, starting from the crystal as relaxed in r²SCAN+rVV10", "program": "dft", "settings": {"hybrid": "r2SCANh"}, "run_in": "r²SCANh", "as_run": ["The DFT code calculated the crystal as relaxed in r²SCAN+rVV10, with no atom moved, in r²SCANh, which has 10% exact exchange at every range, with the rest of exchange and correlation from r²SCAN."], "in_general": "Bands and any moments are made self-consistent in the hybrid from the ground state's magnetic order, with atoms held and without spin–orbit coupling. The less a crystal screens, the more exact exchange it needs. In our tests against 125 nonmagnetic solids' measured gaps, HSE06 was mostly nearer where PBE0 gave under 5 eV, which averaged 0.5 too wide. PBE0 was nearer above. Beyond 6.5 eV both fell short. The DFT code gives the levels and the moments, and our own scripts find the band edges among them.", "caveats": ["Spin–orbit coupling, which is left out, may narrow or close this gap. In our tests on 186 insulators with lead, pooled over methods from PBE and r²SCAN to hybrids and G₀W₀, it took 0.3 eV off the gap in the median, and up to 1.4."]}, "notes": ["The DFT code calculated the crystal as relaxed in r²SCAN+rVV10, with no atom moved, in r²SCANh, which has 10% exact exchange at every range, with the rest of exchange and correlation from r²SCAN."], "structure": {"cell": {"a": 8.87, "c": 13.137}, "sites": [["Tl", "16l", 0.146, 0.646, 0.1605], ["Pb", "4c", 0, 0, 0], ["Te", "4a", 0, 0, 0.25], ["Te", "8h", 0.3356, 0.8356, 0]], "relaxed_in": "r²SCAN+rVV10", "starting_structure": "a measured one from the Crystallography Open Database"}, "values": {"band_gap_by_r²SCANh_in_eV": 0.69}, "notes_on_the_results": {"notes": ["Band gap (r²SCANh): 0.69 eV, direct, at Γ. Spin–orbit coupling, which is left out, may narrow or close this gap. In our tests on 186 insulators with lead, pooled over methods from PBE and r²SCAN to hybrids and G₀W₀, it took 0.3 eV off the gap in the median, and up to 1.4. r²SCAN+rVV10's own gap is 0.36 eV, and direct."]}, "run_times": {"this_calculation": ["r²SCANh single point (16 atoms, 3×3×3 k-mesh): 21 s on 16 vCPUs (AMD EPYC).", "r²SCANh single point with band energies (16 atoms, 3×3×3 k-mesh, bands at 3 k-points): 48 s on 16 vCPUs (AMD EPYC).", "Together these used 18 vCPU-minutes."]}}